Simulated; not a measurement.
{"formula": "LuTaO4", "space_group": "C2/c", "property": "point defect", "of": {"defect": "Ta on Lu's site"}, "method": {"name": "HSE06 supercell at one k-point, with the atoms held where r²SCAN left them after a search in PBEsol, and corrected for its size", "program": "VASP 6.6.1, with our DFT code for the band gap and the permittivities, and pydefect 0.10.1 for the correction", "known_error": "This sort of defect wasn't checked systematically, but donors' levels deeper than 0.1 eV were 0.3 eV from measured ones on average, and anion vacancies' 0.5 eV."}, "notes": ["Charges from +2 to −4 were calculated, in a supercell of 60 atoms whose images lie 9.7 Å apart. There, at one mean-value k-point, away from Γ, VASP relaxed 27 defect structures with PBEsol, and then, with r²SCAN, the best at each charge that the defect held. A relaxation stops, often at its first step in the second functional, once it is predicted to gain under 4 meV more in the first or 8 meV in the second, and that gain is counted. One that runs out of steps may have up to 50 meV left. The size correction (after Kumagai and Oba) uses a static permittivity of 14 to 29 by axis.", "In such a compound of Ta, HSE06's gap may be too wide as well as too narrow, and the levels' depths err with it.", "The remaining notes are on the crystal's structure and ground state.", "In a wide-gap oxide of Ti, V, Nb, Ta, Mo or W, the gap in r²SCAN is typically 0 to 15% below the measured edge of absorption, by our tests."], "caution": "Some of these results are doubtful; see the notes after them.", "structure": {"cell": {"a": 6.918, "b": 10.831, "c": 5.025, "beta": 131.04}, "sites": [["Lu", "4e", 0, 0.1314, 0.25], ["Ta", "4e", 0, 0.6033, 0.25], ["O", "8f", 0.1612, 0.2887, 0.6608], ["O", "8f", 0.246, 0.4684, 0.2173]], "relaxed_in": "r²SCAN", "starting_structure": "a calculated one from the Materials Project"}, "values": {"host_band_gap_eV": 5.72, "stable_charges": null, "transition_levels": [{"charges": "+2/+1", "above_valence_band_eV": 3.91, "below_conduction_band_eV": 1.81}, {"charges": "+1/-1", "above_valence_band_eV": null, "below_conduction_band_eV": null}, {"charges": "-1/-4", "above_valence_band_eV": null, "below_conduction_band_eV": null}]}, "ground_state": {"method": "r²SCAN", "program": "our DFT code", "energy_above_hull_meV_per_atom": 0, "magnetic_order": "none"}, "notes_on_the_results": {"notes": ["VASP then ran HSE06 on seven of the defect's structures and on the perfect cell, with the atoms held. Those are the states that were stable in r²SCAN or might become so, and the hybrid hasn't tested any other charge. The valence-band top is the perfect cell's highest level, moved by r²SCAN's step from its k-point to the true top, and the gap of 5.7 eV is HSE06's by our DFT code. These values leave out spin–orbit coupling, which narrows the ground state's gap by 0.05 eV.", "The study in r²SCAN has these doubts. The closed shell at a charge of −2 came out unstable beside a stable open one, from whose structure it wasn't started. So a lower form or spin of it may have been missed, and its energy and levels aren't settled. The hybrid ran only on its structures, so a level beside a charge of −2 isn't settled here either.", "At a charge of 0 it was run only without spin, between two states that have spin. So a lower state there may have been missed, and the level that skips it isn't settled.", "As the Fermi level rises through the gap, the defect's charge seems to go from +2 to +1, then −1, then −4. (+2/+1) lies 3.91 eV above the valence-band top and 1.81 eV below the conduction-band bottom. (+1/−1) isn't settled, and came out 5.12 eV above the valence-band top and 0.60 eV below the conduction-band bottom. It takes more than one electron at once, but there the charge 0 lies 0.02 eV higher, so near that a negative U isn't shown. (−1/−4) isn't settled, and came out 5.58 eV above the valence-band top and 0.14 eV below the conduction-band bottom. It takes more than one electron at once (negative U), and there the charge −2 lies 0.31 eV higher and −3 lies 0.04 eV higher.", "Counting from the valence-band top, the study from r²SCAN's energies, in the same gap, has (+2/+1) at 3.99 eV; (+1/0) at 4.98 eV; (0/−1) at 5.10 eV; (−1/−4) at 5.53 eV. Not all of that study's levels are settled.", "At a charge of +2, it has 8 O at 2.04 to 2.29 Å, where Lu had 8 O at 2.25 to 2.42 Å. At a charge of +1, with one unpaired electron and 90% of the atoms' spin on one Ta, it has 8 O at 2.14 to 2.29 Å, where Lu had 8 O at 2.25 to 2.42 Å. At a charge of −1, with one unpaired electron and 71% of the atoms' spin on one Ta, it has 8 O at 2.03 to 2.56 Å, where Lu had 8 O at 2.25 to 2.42 Å, and lies 0.3 Å off the site. At a charge of −4, it has 4 O at 2.10 to 2.13 Å, where Lu had 8 O at 2.25 to 2.42 Å (of which 4 O are now 2.70 to 3.31 Å away), and lies 1.0 Å off the site.", "Where Ta has a partly filled d or f shell, its levels are less sure, since its structures and spins are r²SCAN's, and a hybrid too can misplace such a shell. That near the conduction-band bottom, and at so high a charge, (−1/−4) may not lie in the gap at all, given the error of the correction for the cell's size.", "Places off the site weren't searched at a charge of +2, and so small an ion may lie lower at one. Only the nearest neighbours are listed, so longer bonds may be left out.", "Another form of this crystal is 3 meV per atom lower, so this one may be unstable to a distortion that this supercell can't hold."]}, "run_times": {"this_property": ["Our DFT code, r²SCAN single point (12 atoms, 75 k-points): 8 s on 4 vCPUs (AMD EPYC).", "Our DFT code, HSE06 single point with band energies (12 atoms, 45 k-points, bands at 4 k-points): 45 s on 16 vCPUs (AMD EPYC).", "Our DFT code, r²SCAN single point with band energies (12 atoms, 147 k-points, bands at 4 k-points): 12 s on 4 vCPUs (AMD EPYC).", "Our DFT code, r²SCAN DFPT Γ-point phonons, permittivity and Born charges with their ground state (12 atoms, 75 k-points, further k-points of its own for the field's response): 20 s on 16 vCPUs (AMD EPYC).", "pydefect, finite-size charge corrections, 33 runs: 2 to 3 s each on 4 vCPUs (AMD EPYC), summing to 82 s.", "Its runs, timed or not, include those on the perfect crystal, and the semilocal search for the defect's structures."]}}